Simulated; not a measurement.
{"material": "amorphous SiO₂/largely crystalline HfO₂ with an oxide layer of 75% W and 25% Mo", "family": "dipole layers between amorphous silica and largely crystalline hafnia", "design": {"dopant": "W", "codopant": "Mo", "share": 25}, "added_cations_1e14_per_cm2": {"Mo": 1.81, "W": 5.44}, "method": "Learned potentials made this structure. NEP89 quenched the two films, and PET-MAD relaxed them, and then, with every mass set to 25 u, melted the middle of the stack at 5000 K, held it at 3200 K for 4.5 ps, cooled it to 1400 K in 9 ps and then to 100 K, and relaxed it. r²SCAN at 500 eV (PAW, Γ point, dipole correction) then relaxed it for up to 12 steps, towards 0.12 eV/Å. Atoms tagged 0 stayed where the potentials put them, and those tagged 2 moved as one body. The undoped stacks' and crystalline oxides' values were calculated beforehand in the DFT code, with the same PAW files. A threshold shift is the vacuum step of a blank, which is the same stack with a layer of HfO₂, less this stack's.", "check_against_measurements": "This method missed its check: for six elements, differences between mean shifts were 0.32 V off, where 0.25 was allowed and predicting no change gives 0.44. That supports a large change's direction, and not its size. The other quantities are unchecked. No measured shift was compared for Mo. No measured shift was compared for W.", "limits": "There is no silicon channel, gate metal or fixed charge, and the layer was put at the interface by hand. The potentials have no explicit long-range electrostatics. PET-MAD's energies favour large dipoles more than r²SCAN's do, so it probably exaggerates differences between layers. The slab's free faces can set its gap. The melt's height is fixed by an assumed volume for each oxide, which the added thickness mostly repeats.", "note": "This is one small glass. Its step scatters from glass to glass by 0.6 to 1.2 V, depending on the layer, so only the mean of many is a prediction. A state's shares are as the DFT code divides it among the atoms, and another division would give other shares.", "zero_of_the_shifts": "The blank only adds HfO₂ to HfO₂, which should shift nothing, yet its vacuum step lies 0.26 ± 0.05 V from that of the stack with no layer, for an unknown cause. So the zero of these shifts is unsure by about that much, and those from the blank were mostly more negative than the measured ones. This layer's mean shift is negative from the blank and positive from the stack with no layer, so the calculation doesn't show which way it moves a threshold.", "threshold_shift_of_all_cells_V": {"mean": -0.197, "standard_error": 0.074, "cells": 125, "mean_from_the_stack_with_no_layer": 0.069}, "r2SCAN": {"vacuum_step_hafnia_less_silica_eV": -2.452, "slab_gap_eV": 1.617, "highest_filled_state_shares": {"O": 0.95, "Si": 0.05, "Hf": 0.0, "W": 0.0, "Mo": 0.0}, "lowest_empty_state_shares": {"O": 0.37, "Si": 0.0, "Hf": 0.02, "W": 0.07, "Mo": 0.53}, "threshold_shift_V": 0.59, "largest_force_left_eV_per_angstrom": 0.986, "dopants": {"Mo": {"effective_coordination_number": 3.86, "oxygen_bond_angstrom": 1.807, "share_of_its_oxygens_on_Si": 0.0, "share_of_its_oxygens_on_Hf": 0.2}, "W": {"effective_coordination_number": 4.41, "oxygen_bond_angstrom": 1.827, "share_of_its_oxygens_on_Si": 0.11, "share_of_its_oxygens_on_Hf": 0.48}}, "Si_O_Si_bridges": 47, "oxygens_on_one_Si": 3, "O_O_bonds": 0}, "structure_from_the_learned_potentials": {"cell_angstrom": [10.5, 10.5, 31.0], "elements": "O O O O Si O Si O O O O O Si O O Si Si Si O Si Si O O O Si O Si O O Si O O O Si O O O O O Si Si O O Si O O O O O Si Si O O O O O O Si Si O Si O O O Si Si O O Si O O Si O Hf Hf O O O O O O O O O O O O Hf O O Hf Hf O O O Hf Hf O O Hf O Hf Hf O Hf Hf Hf Hf O O Hf O Hf O O O O O O O O O O Hf O O O O Hf Hf Hf Hf O O O O Hf O Hf O O Hf O O O W O O O O Mo W O O O O O O W O O O O O W O O O Mo W O O W O O O", "tags": "01001111001000010100011011110001001000001110110010001011111100011010110121211222221112211222122211121112112111222212111121112122211212222221211111111111111111111111111111111111", "positions_angstrom": [[7.958, 3.794, 7.769], [6.33, 8.753, 10.124], [5.118, 6.359, 5.469], [9.864, 5.05, 6.218], [2.936, 9.605, 9.725], [0.939, 2.818, 9.984], [3.49, 4.087, 11.072], [6.659, 0.729, 15.897], [9.252, 0.925, 7.921], [0.346, 1.408, 5.788], [4.964, 4.052, 11.745], [6.62, 9.999, 7.783], [1.799, 3.466, 8.732], [5.679, 4.941, 7.558], [5.818, 0.955, 5.61], [0.206, 7.572, 12.196], [1.825, 1.175, 6.465], [6.437, 7.276, 10.762], [1.164, 7.209, 6.676], [4.845, 2.131, 6.161], [5.746, 4.946, 5.925], [6.547, 3.665, 9.822], [6.882, 2.312, 12.023], [1.703, 10.051, 6.471], [1.698, 1.807, 11.055], [4.971, 6.686, 10.879], [7.962, 6.228, 12.878], [7.511, 4.889, 12.043], [5.318, 7.782, 7.799], [0.31, 5.913, 7.25], [3.46, 8.271, 6.124], [2.804, 2.766, 11.74], [8.858, 8.914, 8.95], [5.643, 9.071, 8.732], [3.127, 8.481, 10.848], [2.117, 8.838, 8.549], [7.311, 4.863, 5.46], [4.976, 3.59, 5.409], [1.847, 2.175, 7.753], [2.095, 8.552, 6.951], [9.16, 7.41, 9.479], [1.741, 7.276, 12.53], [7.645, 0.616, 10.111], [9.296, 1.217, 6.291], [9.531, 6.618, 12.914], [3.243, 3.86, 9.437], [4.357, 10.012, 9.05], [9.771, 6.56, 8.275], [7.752, 6.685, 9.952], [6.4, 3.652, 8.242], [5.002, 7.804, 6.199], [8.697, 2.614, 5.715], [10.296, 7.416, 10.624], [8.28, 0.032, 5.742], [10.127, 0.087, 10.327], [8.717, 0.533, 12.53], [2.892, 5.534, 11.435], [8.921, 0.016, 9.244], [7.366, 0.815, 11.706], [7.243, 9.308, 19.942], [6.719, 10.214, 6.146], [3.318, 1.574, 5.887], [5.481, 2.404, 7.671], [0.772, 1.224, 12.256], [10.165, 0.082, 11.962], [8.514, 4.124, 6.273], [2.356, 0.501, 10.302], [6.064, 8.851, 5.521], [6.498, 3.762, 11.423], [7.045, 7.485, 12.302], [1.253, 4.799, 7.982], [3.289, 7.108, 11.739], [6.236, 2.422, 23.767], [6.022, 0.512, 20.182], [7.7, 2.42, 25.16], [7.513, 7.642, 21.804], [7.595, 3.997, 21.287], [0.982, 5.922, 23.771], [0.983, 9.427, 23.767], [0.985, 2.425, 23.777], [8.958, 9.435, 23.57], [3.747, 7.676, 25.526], [1.678, 5.808, 20.179], [9.007, 0.287, 17.234], [4.449, 5.933, 16.261], [6.553, 4.168, 25.589], [3.71, 9.436, 23.571], [0.86, 0.596, 20.151], [3.82, 9.842, 17.104], [3.745, 4.174, 25.537], [5.123, 7.67, 24.061], [7.705, 5.919, 25.159], [9.037, 8.209, 17.186], [1.308, 7.675, 25.579], [8.961, 2.423, 23.578], [5.117, 0.672, 24.059], [6.028, 7.697, 20.377], [10.187, 2.404, 20.094], [0.897, 0.286, 18.136], [10.367, 0.675, 24.062], [4.832, 4.257, 21.914], [0.833, 7.761, 20.274], [3.412, 9.431, 21.488], [6.558, 7.67, 25.586], [3.297, 5.917, 21.53], [5.873, 4.375, 20.161], [7.705, 9.424, 25.156], [3.538, 2.402, 21.465], [2.029, 9.397, 20.027], [2.329, 0.772, 21.602], [2.455, 5.922, 25.156], [6.232, 9.422, 23.771], [2.454, 2.424, 25.165], [8.992, 4.174, 25.533], [9.638, 6.548, 19.729], [1.301, 0.672, 25.589], [0.287, 4.502, 18.606], [10.066, 0.636, 21.909], [10.172, 4.347, 21.668], [1.931, 3.988, 14.476], [8.992, 0.672, 25.535], [10.063, 7.676, 21.932], [2.307, 4.07, 21.706], [8.629, 5.972, 21.362], [6.55, 0.672, 25.585], [4.822, 0.627, 21.914], [3.743, 0.675, 25.533], [1.304, 4.176, 25.591], [10.37, 7.675, 24.058], [8.683, 2.278, 21.425], [8.661, 9.398, 21.46], [10.369, 4.172, 24.065], [4.603, 6.023, 19.997], [8.96, 5.925, 23.574], [8.997, 7.676, 25.527], [3.712, 5.92, 23.573], [2.454, 9.427, 25.155], [3.71, 2.427, 23.579], [5.117, 4.169, 24.065], [7.114, 6.01, 19.9], [6.234, 5.918, 23.774], [9.755, 6.438, 17.688], [4.817, 7.685, 21.976], [8.794, 3.73, 14.637], [2.111, 2.593, 19.781], [7.592, 4.524, 15.532], [6.455, 8.535, 14.755], [10.012, 9.465, 19.976], [2.302, 7.671, 21.764], [7.398, 5.973, 14.395], [4.471, 4.3, 16.639], [0.019, 9.415, 17.28], [8.093, 5.482, 16.982], [0.25, 2.656, 16.26], [0.235, 5.648, 16.116], [4.491, 10.314, 14.495], [5.838, 3.817, 15.367], [5.058, 2.432, 20.112], [1.183, 4.072, 16.015], [7.665, 1.673, 19.336], [7.792, 2.954, 16.924], [4.256, 7.769, 13.052], [0.646, 9.428, 15.716], [4.028, 2.067, 16.362], [5.432, 9.088, 13.529], [4.758, 9.351, 19.985], [2.704, 4.092, 17.164], [6.227, 10.269, 12.33], [4.763, 0.493, 16.315], [0.92, 3.975, 20.187], [5.428, 4.153, 18.096], [5.808, 0.688, 18.066], [7.582, 1.3, 17.461], [0.836, 7.868, 18.107], [7.499, 0.681, 21.673], [10.448, 9.134, 12.585]]}, "structure_after_r2SCAN": {"cell_angstrom": [10.5, 10.5, 31.0], "elements": "O O O O Si O Si O O O O O Si O O Si Si Si O Si Si O O O Si O Si O O Si O O O Si O O O O O Si Si O O Si O O O O O Si Si O O O O O O Si Si O Si O O O Si Si O O Si O O Si O Hf Hf O O O O O O O O O O O O Hf O O Hf Hf O O O Hf Hf O O Hf O Hf Hf O Hf Hf Hf Hf O O Hf O Hf O O O O O O O O O O Hf O O O O Hf Hf Hf Hf O O O O Hf O Hf O O Hf O O O W O O O O Mo W O O O O O O W O O O O O W O O O Mo W O O W O O O", "tags": "01001111001000010100011011110001001000001110110010001011111100011010110121211222221112211222122211121112112111222212111121112122211212222221211111111111111111111111111111111111", "positions_angstrom": [[7.958, 3.794, 7.769], [6.319, 8.725, 10.132], [5.118, 6.359, 5.469], [9.864, 5.05, 6.218], [2.937, 9.604, 9.719], [0.943, 2.823, 9.992], [3.49, 4.087, 11.062], [6.766, 0.48, 15.835], [9.252, 0.925, 7.921], [0.346, 1.408, 5.788], [4.963, 4.052, 11.735], [6.62, 9.999, 7.783], [1.799, 3.466, 8.732], [5.679, 4.941, 7.558], [5.818, 0.955, 5.61], [0.205, 7.572, 12.174], [1.825, 1.175, 6.465], [6.428, 7.241, 10.752], [1.164, 7.209, 6.676], [4.845, 2.131, 6.161], [5.746, 4.946, 5.925], [6.55, 3.617, 9.82], [6.793, 2.228, 12.031], [1.703, 10.051, 6.471], [1.712, 1.807, 11.044], [4.953, 6.67, 10.85], [7.991, 6.121, 12.853], [7.536, 4.794, 12.013], [5.318, 7.782, 7.799], [0.31, 5.913, 7.25], [3.46, 8.271, 6.124], [2.786, 2.79, 11.762], [8.858, 8.914, 8.95], [5.643, 9.071, 8.732], [3.137, 8.503, 10.865], [2.117, 8.838, 8.549], [7.311, 4.863, 5.46], [4.976, 3.59, 5.409], [1.847, 2.175, 7.753], [2.095, 8.552, 6.951], [9.166, 7.412, 9.472], [1.737, 7.283, 12.513], [7.648, 0.574, 10.135], [9.296, 1.217, 6.291], [9.532, 6.598, 12.877], [3.247, 3.847, 9.438], [4.357, 10.012, 9.05], [9.771, 6.56, 8.275], [7.77, 6.678, 9.98], [6.4, 3.652, 8.242], [5.002, 7.804, 6.199], [8.697, 2.614, 5.715], [10.309, 7.424, 10.607], [8.28, 0.032, 5.742], [10.14, 0.094, 10.323], [8.765, 0.606, 12.529], [2.883, 5.531, 11.428], [8.927, 0.016, 9.24], [7.384, 0.768, 11.731], [7.374, 8.983, 19.874], [6.719, 10.214, 6.146], [3.318, 1.574, 5.887], [5.481, 2.404, 7.671], [0.82, 1.196, 12.259], [10.185, 0.088, 11.954], [8.514, 4.124, 6.273], [2.374, 0.518, 10.281], [6.064, 8.851, 5.521], [6.48, 3.688, 11.411], [6.995, 7.364, 12.343], [1.253, 4.799, 7.982], [3.29, 7.103, 11.718], [6.324, 2.091, 23.705], [6.145, 0.195, 20.096], [7.789, 2.088, 25.097], [7.625, 7.309, 21.722], [7.704, 3.669, 21.206], [1.071, 5.591, 23.708], [1.071, 9.095, 23.704], [1.074, 2.094, 23.714], [9.047, 9.104, 23.507], [3.835, 7.345, 25.463], [1.818, 5.476, 20.156], [9.103, -0.144, 17.164], [5.016, 5.797, 16.393], [6.641, 3.836, 25.527], [3.798, 9.105, 23.508], [0.983, 0.271, 20.13], [3.854, 9.597, 17.056], [3.833, 3.843, 25.474], [5.211, 7.339, 23.998], [7.793, 5.588, 25.096], [9.27, 7.788, 17.098], [1.396, 7.344, 25.516], [9.049, 2.092, 23.515], [5.205, 0.341, 23.997], [6.158, 7.365, 20.298], [10.312, 2.11, 20.02], [0.98, -0.029, 18.118], [10.455, 0.344, 23.999], [4.942, 3.916, 21.833], [0.973, 7.429, 20.26], [3.544, 9.108, 21.434], [6.646, 7.339, 25.523], [3.448, 5.583, 21.459], [6.008, 4.034, 20.025], [7.794, 9.093, 25.093], [3.68, 2.066, 21.404], [2.143, 9.079, 19.998], [2.447, 0.432, 21.581], [2.543, 5.591, 25.093], [6.32, 9.09, 23.708], [2.542, 2.092, 25.102], [9.081, 3.843, 25.47], [9.817, 6.146, 19.661], [1.389, 0.341, 25.526], [0.622, 4.126, 18.491], [10.169, 0.316, 21.84], [10.293, 4.014, 21.602], [3.17, 4.059, 15.161], [9.08, 0.34, 25.472], [10.162, 7.331, 21.871], [2.413, 3.73, 21.655], [8.743, 5.636, 21.283], [6.638, 0.341, 25.522], [4.942, 0.304, 21.851], [3.831, 0.344, 25.47], [1.393, 3.845, 25.528], [10.458, 7.344, 23.995], [8.793, 1.96, 21.34], [8.762, 9.076, 21.393], [10.457, 3.84, 24.002], [4.752, 5.674, 19.917], [9.048, 5.594, 23.511], [9.085, 7.345, 25.464], [3.801, 5.589, 23.511], [2.542, 9.096, 25.092], [3.798, 2.096, 23.516], [5.205, 3.837, 24.002], [7.26, 5.686, 19.821], [6.322, 5.587, 23.711], [10.073, 6.076, 17.653], [4.942, 7.339, 21.902], [9.089, 3.459, 14.444], [2.232, 2.219, 19.761], [7.907, 4.189, 15.409], [6.458, 8.304, 14.808], [10.132, 9.114, 19.936], [2.436, 7.344, 21.722], [7.588, 5.711, 14.392], [4.816, 4.143, 16.51], [0.175, 9.074, 17.233], [8.522, 5.066, 16.873], [1.008, 2.478, 16.291], [0.853, 5.399, 16.218], [4.569, 10.156, 14.475], [6.156, 3.503, 15.284], [5.17, 2.093, 20.037], [1.887, 3.926, 16.424], [7.795, 1.382, 19.247], [8.157, 2.554, 16.751], [4.263, 7.684, 13.06], [0.85, 9.117, 15.692], [4.149, 1.817, 16.456], [5.528, 8.91, 13.529], [4.89, 9.03, 19.93], [3.21, 3.972, 17.695], [6.368, 10.137, 12.407], [4.842, 0.24, 16.32], [1.082, 3.628, 20.159], [5.804, 3.752, 17.978], [5.962, 0.348, 18.01], [7.745, 0.968, 17.361], [1.046, 7.574, 18.104], [7.612, 0.368, 21.591], [10.403, 9.124, 12.576]]}, "run_times": ["melt and quench of 2 cells with the learned potential PET-MAD, 64 runs (176 atoms): 2,081 to 5,469 s each on 4 vCPUs (AMD EPYC, Intel Xeon).", "r²SCAN relaxation, 127 runs (176 atoms): 154 to 815 s each on 16 vCPUs (AMD EPYC, Intel Xeon).", "HSE06 single point, 4 runs (176 atoms): 682 to 804 s each on 16 vCPUs (AMD EPYC, Intel Xeon)."]}